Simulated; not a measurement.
{"formula": "PtAu6Zn10", "space_group": "P-31m", "property": "Bader charges", "method": {"name": "r²SCAN, with Bader's analysis of the density", "program": "our DFT code", "known_error": "In our tests on over 100 crystals, our DFT code's and VASP's mean charges of an element differed by 0.01 e in the median, and by about 0.3 e at most, in perchlorates, where our DFT code's match a calculation with all the electrons."}, "notes": ["Sites are numbered by element in the order of the structure's list, and are given only where an element's atoms differ by 0.05 e or more.", "A Bader charge is not an oxidation state: in a salt it's usually smaller, and in an alloy it also counts how the atoms share the space.", "Our own script averages the atoms' charges, and gives any maximum of the density on a bond between two like atoms of a non-metal or metalloid to those atoms.", "Electrons between the atoms, as in an electride, count as an atom's unless the density has a maximum there.", "The values leave out spin–orbit coupling."], "values": {"mean_charges_e": {"Pt": -0.77, "Au": -0.77, "Zn": 0.54}, "charges_of_unlike_sites_e": {"Zn1": 0.48, "Zn2": 0.49, "Zn3": 0.57}, "mean_basin_volumes_Å3": {"Pt": 21.0, "Au": 20.8, "Zn": 12.2}}, "structure": {"cell": {"a": 7.633, "c": 5.306}, "sites": [["Pt", "1a", 0, 0, 0], ["Au", "6k", 0.3834, 0, 0.2297], ["Zn", "2c", "1/3", "2/3", 0], ["Zn", "2d", "1/3", "2/3", 0.5], ["Zn", "6k", 0.2669, 0, 0.7058]], "relaxed_in": "r²SCAN", "starting_structure": "a calculated one from the Alexandria database"}, "ground_state": {"method": "r²SCAN", "program": "our DFT code", "energy_above_hull_meV_per_atom": 39, "magnetic_order": "none"}, "run_times": {"this_property": ["Our DFT code, r²SCAN single point with Bader charges (17 atoms, 490 k-points): 39 s on 16 vCPUs (Intel Xeon)."]}}